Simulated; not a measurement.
{"formula": "Li2CdSiS4", "space_group": "Pmn2_1", "property": "point defect", "of": {"defect": "Ag on Cd's site"}, "method": {"name": "HSE06 supercell at one k-point, with the atoms held where r²SCAN left them after a search in PBEsol, and corrected for its size", "program": "VASP 6.6.1, with our DFT code for the band gap and the permittivities, and pydefect 0.10.1 for the correction", "known_error": "Only two deep acceptors' levels were checked, which were 0.06 and 0.13 eV deeper than measured; it binds localised holes less deeply than our study in r²SCAN, by up to 2 eV in the widest gaps."}, "notes": ["Charges from +3 to −3 were calculated, in a supercell of 64 atoms whose images lie 12.0 Å apart. There, at one mean-value k-point, away from Γ, VASP relaxed 24 defect structures with PBEsol, and then, with r²SCAN, the best at each charge that the defect held. A relaxation stops, often at its first step in the second functional, once it is predicted to gain under 4 meV more in the first or 8 meV in the second, and that gain is counted. One that runs out of steps may have up to 50 meV left. The size correction (after Kumagai and Oba) uses a static permittivity of 6.3 to 8.1 by axis.", "VASP then ran HSE06 on five of the defect's structures and on the perfect cell, with the atoms held. Those are the states that were stable in r²SCAN or might become so, with any other spin that lay lowest in PBEsol but that neither of the two could hold, and the hybrid hasn't tested any other charge. The valence-band top is the perfect cell's highest level, moved by r²SCAN's step from its k-point to the true top, and the gap of 3.9 eV is HSE06's by our DFT code.", "Where Ag has a partly filled d or f shell, its levels are less sure, since its structures and spins come from semilocal functionals, and a hybrid too can misplace such a shell.", "Each charge's spin was chosen at a k-point that splits degenerate levels, and in PBEsol unless another came close there, so a higher one may be the true one. Only the nearest neighbours are listed, so longer bonds may be left out.", "The remaining notes are on the crystal's structure and ground state.", "The gap in r²SCAN is typically 20 to 30% too narrow, by our tests."], "caution": "Some of these results are doubtful; see the notes after them.", "structure": {"cell": {"a": 7.662, "b": 6.801, "c": 6.342}, "sites": [["Li", "4b", 0.2457, 0.1702, 0], ["Cd", "2a", 0, 0.3554, 0.4998], ["Si", "2a", 0, 0.6756, 1.0006], ["S", "2a", 0, 0.3761, 0.903], ["S", "2a", 0, 0.6947, 0.3361], ["S", "4b", 0.223, 0.8282, 0.8825]], "relaxed_in": "r²SCAN", "starting_structure": "a calculated one from the Open Quantum Materials Database"}, "values": {"host_band_gap_eV": 3.87, "stable_charges": [1, 0, -1], "further_charges_may_be_stable": true, "transition_levels": [{"charges": "+1/0", "above_valence_band_eV": 0.4, "below_conduction_band_eV": 3.47}, {"charges": "0/-1", "above_valence_band_eV": 0.87, "below_conduction_band_eV": 3.0}]}, "ground_state": {"method": "r²SCAN", "program": "our DFT code", "energy_above_hull_meV_per_atom": 0, "magnetic_order": "none"}, "notes_on_the_results": {"notes": ["As the Fermi level rises through the gap, the defect's charge goes from +1 to 0, then −1. (+1/0) lies 0.40 eV above the valence-band top and 3.47 eV below the conduction-band bottom. (0/−1) lies 0.87 eV above the valence-band top and 3.00 eV below the conduction-band bottom.", "Counting from the valence-band top, the study from r²SCAN's energies, in the same gap, has (0/−1) at 1.32 eV. That study's energy at a charge of 0 isn't plain r²SCAN's, whose self-interaction tends to spread a carrier. The trapped hole's energy is taken from its orbital, as calculated in the same structure without that carrier.", "At a charge of −1, it has 4 S at 2.56 to 2.60 Å, where Cd had 4 S at 2.53 to 2.57 Å. At a charge of 0, with one unpaired electron and 80% of the atoms' spin on two S and one Ag, it has 4 S at 2.44 to 2.61 Å, where Cd had 4 S at 2.53 to 2.57 Å. At a charge of +1, it has 4 S at 2.51 to 2.85 Å, where Cd had 4 S at 2.53 to 2.57 Å, and lies 0.7 Å off the site, and one Cd atom has moved 0.8 Å towards the defect's site, and two S have formed a bond of 2.14 Å.", "In HSE06 some of the charge is in a band at a charge of +3, so that state is left out.", "With self-interaction taken out, the study in r²SCAN traps a hole 1.32 eV from the valence-band top, at a charge of 0. Methods can differ by half an eV or more on such a carrier, even on one structure.", "No starting structure put a second hole into the first one's distortion, so a state with two may lie lower than any here, which would deepen its level or add one.", "In the study in r²SCAN, the last hole at a charge of +1 is bound hardly more deeply, if at all, than one that traps itself in the perfect crystal, which gains 0.21 eV with its self-interaction avoided. So it may belong or pass to the host, and that charge may not be stable. HSE06 often makes so wide a gap too narrow, by a few tenths of an eV or, in the widest, by over 2 eV, so levels may lie further from one edge or both than is given, and one just inside the true gap may be missed."]}, "run_times": {"this_property": ["Our DFT code, r²SCAN single point (16 atoms, 36 k-points): 9 s on 4 vCPUs (AMD EPYC 9R45).", "Our DFT code, HSE06 single point with band energies (16 atoms, 3×3×3 k-mesh, bands at 2 k-points): 56 s on 16 vCPUs (AMD EPYC).", "Our DFT code, r²SCAN single point with band energies (16 atoms, 64 k-points, bands at 4 k-points): 23 s on 4 vCPUs (AMD EPYC).", "Our DFT code, r²SCAN DFPT Γ-point phonons, permittivity and Born charges with their ground state (16 atoms, 36 k-points, further k-points of its own for the field's response): 6 s on one H100 GPU.", "pydefect, finite-size charge corrections, 38 runs: 1 to 4 s each on 4 vCPUs, summing to 82 s.", "Its runs, timed or not, include those on the perfect crystal, and the semilocal search for the defect's structures."]}}